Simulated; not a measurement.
{"formula": "Au2F5", "space_group": "C2/c", "property": "orbital make-up of the electronic states", "method": {"name": "r²SCAN, with Löwdin's projections of the states", "program": "our DFT code", "known_error": "In our tests on 61 crystals, our DFT code and VASP agreed within 0.05 eV on a centre and 1 point on a share nine times in ten, but another choice of orbitals often changes a share by 10 to 60% of itself, and typically moves a centre by 0.1 eV, or by 0.3 for an early metal's d and 0.7 for a metal's p."}, "notes": ["Our DFT code projects the states on free atoms' orbitals, made orthogonal by Löwdin's method, and our own script averages over energy, so counts and shares are approximate.", "A shell's centre is the mean energy of the middle 80% of its filled states, over all its element's atoms, and its marks are the means around their 10% and 90% points. Its count includes its share of the bonds, so a formally empty shell has one too.", "What a shell has below the lowest energy that is counted, as in the 2s bands of N, O and F, is left out, so its count can be short.", "Energies are from the valence-band top, and states are counted down to −12 eV. A shell may have gaps between its marks, so its centre is a mean and needn't be a level. Weight in a distant band can pull a mark far out, and the centre too.", "The shares of the highest filled and the lowest empty state are means over any states that are degenerate with them. Those within 0.3 eV can differ, since a flatter band nearby can outweigh that state.", "The rest of the states lies in shells that aren't named, such as most elements' outer s, or in no orbital, as between the atoms. Most metals' empty p shells aren't projected on, so their neighbours' counts and shares take in part of that weight.", "These states are calculated without spin–orbit coupling, which would split Au 5d, and could mix or swap the make-up of the band edges.", "The remaining notes are on the crystal's structure and ground state.", "The ground state's band edges weren't searched for again with spin–orbit coupling, so its gap with that may be too wide. The ground state's two gaps alone don't show whether spin–orbit coupling has inverted the bands.", "r²SCAN can choose the wrong magnetic order, or give one to a crystal that really has none."], "caution": "The crystal's structure or ground state is in some doubt; see the notes after the results.", "structure": {"cell": {"a": 12.997, "b": 4.54, "c": 8.016, "beta": 111.67}, "sites": [["Au", "8f", 0.1539, 0.2287, 0.2928], ["F", "4e", 0, 0.3837, 0.25], ["F", "8f", 0.1258, 0.0952, 0.9288], ["F", "8f", 0.1878, 0.4217, 0.6637]], "relaxed_in": "r²SCAN", "starting_structure": "a calculated one from the Alexandria database"}, "values": {"filled_shells": {"Au 5d": {"electrons_per_atom": 8.9, "centre_eV": -3.55, "lower_mark_eV": -6.9, "upper_mark_eV": -1.6}, "F 2p": {"electrons_per_atom": 5.5, "centre_eV": -4.51, "lower_mark_eV": -7.3, "upper_mark_eV": -1.8}}, "shares_within_0.3_eV_of_the_valence_band_top_percent": {"Au 5d": 52, "F 2p": 39, "the rest": 9}, "shares_within_0.3_eV_of_the_conduction_band_bottom_percent": {"Au 5d": 55, "F 2p": 38, "the rest": 8}, "shares_of_the_highest_filled_state_percent": {"Au 5d": 51, "F 2p": 40, "the rest": 9}, "shares_of_the_lowest_empty_state_percent": {"Au 5d": 55, "F 2p": 37, "the rest": 8}}, "ground_state": {"method": "r²SCAN", "program": "our DFT code", "energy_above_hull_meV_per_atom": 80, "magnetic_order": "antiferromagnetic"}, "notes_on_the_results": {"notes": ["The remaining notes are on the crystal's structure and ground state.", "The crystal's relaxation moved far from the starting structure.", "Another structure of this formula, one built by analogy with a form of Ag₂F₅, in space group P-1, lies 59 meV per atom below the crystal.", "In r²SCAN, a gap as narrow as this crystal's is often half the real one, or less."]}, "run_times": {"this_property": ["Our DFT code, r²SCAN single point with density of states (28 atoms, 84 k-points, 420-point k-mesh for the density of states, spin-polarised): 2.5 min on 16 vCPUs (Intel Xeon)."]}}